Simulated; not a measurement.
{"formula": "Ba2GaAsP", "space_group": "Pmmn", "property": "plasma frequency and Fermi velocity", "method": {"name": "r²SCAN+rVV10", "program": "The DFT code and BoltzTraP2 26.3.1", "known_error": "In our tests on 28 metals, its plasma frequencies missed the measured ones by 13% in the median and were mostly too high, most of all in the magnets Fe and FeSn, at 1.7 and 2.6 times the measured."}, "notes": ["BoltzTraP2 interpolated the bands from 126 irreducible k-points. The sums over the Fermi surface are at 300 K, without spin–orbit coupling. The plasma frequency is Drude's, unscreened. All electrons are taken to have one mean free path λ, which isn't calculated. Correlations that make electrons heavier are left out."], "structure": {"origin_choice": 2, "cell": {"a": 4.424, "b": 8.63, "c": 7.924}, "sites": [["Ba", "4e", 0.25, 0.0145, 0.2351], ["Ga", "2a", 0.25, 0.25, 0.5873], ["As", "2a", 0.25, 0.25, 0.8909], ["P", "2b", 0.25, 0.75, 0.5463]], "relaxed_in": "r²SCAN+rVV10", "starting_structure": "a calculated one from the Alexandria database"}, "values": {"plasma_frequency_eV": 3.41, "rms_fermi_velocity_1e5_m_per_s": 6.11, "resistivity_times_mean_free_path_1e-16_ohm_m2": 29.1, "lowest_plasma_frequency_eV": 1.24, "highest_plasma_frequency_eV": 5.38, "resistivity_times_mean_free_path_along_best_axis_1e-16_ohm_m2": 12.6, "resistivity_times_mean_free_path_along_worst_axis_1e-16_ohm_m2": 134}, "ground_state": {"method": "r²SCAN+rVV10", "program": "dft", "energy_above_hull_meV_per_atom": 94, "magnetic_order": "none"}, "notes_on_the_results": {"notes": ["The plasma frequency is 5.38 eV along a, 2.08 along b and 1.24 along c, with a root mean square of 3.41. On their own k-mesh, these sums have 0.36 states per eV and atom at the Fermi level.", "The resistivity times λ is 12.6 × 10⁻¹⁶ Ω m² along a, 61.1 along b and 134 along c, with a harmonic mean of 29.1."]}, "run_times": {"this_property": ["r²SCAN+rVV10 single point with band energies, 3 runs (10 atoms, 160 k-points): from 9 s (bands at 60 k-points) to 17 s (bands at 320 k-points) on 16 vCPUs (AMD EPYC), summing to 36 s.", "BoltzTraP2, band interpolation and Boltzmann transport, 2 runs (10 atoms, 3 bands): 3 s (60 irreducible k-points) and 3 s (126 irreducible k-points) on 4 vCPUs (AMD EPYC).", "Together these used 10 vCPU-minutes."]}}